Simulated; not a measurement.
{"formula": "BaYMn2O6", "space_group": "C2/m", "property": "orbital make-up of the electronic states", "method": {"name": "r²SCAN+U (U = 1.7 eV on Mn), with Löwdin's projections of the states", "program": "our DFT code", "known_error": "In our tests on eleven compounds of Cr to Ni, VASP's U, which acts on other orbitals than our DFT code's, gave the d states 1 to 9 points more of the valence edge, in one made the lowest empty state another band's, and moved the d states' centre up by up to 0.4 eV and the anion's p down by up to 0.6 in the five where those were compared, while another choice of orbitals often changes a share by 10 to 60% of itself."}, "notes": ["Our DFT code projects the states on free atoms' orbitals, made orthogonal by Löwdin's method, and our own script averages over energy, so counts and shares are approximate.", "A shell's centre is the mean energy of the middle 80% of its filled states, over all its element's atoms, and its marks are the means around their 10% and 90% points. Its count includes its share of the bonds, so a formally empty shell has one too.", "What a shell has below the lowest energy that is counted, as in the 2s bands of N, O and F, is left out, so its count can be short.", "Energies are from the Fermi level, and states are counted down to −12 eV, or −17 for Ba 5p. A shell may have gaps between its marks, so its centre is a mean and needn't be a level. Weight in a distant band can pull a mark far out, and the centre too.", "The U lowers the filled states of the shell that it acts on and raises the empty ones, so these figures depend on its size.", "Densities of states are of both spins, and are converged to about 5%, except beside narrow peaks and in dips. Those at the Fermi level are averaged over about 0.1 eV, so beside a steep edge they take in its tail.", "The rest of the states lies in shells that aren't named, such as most elements' outer s, or in no orbital, as between the atoms. Most metals' empty p shells aren't projected on, so their neighbours' counts and shares take in part of that weight.", "The empty d shell of Ba is projected on for the shares, and not for the counts.", "The d shells of Ba and Y are wide enough to take in part of the neighbours' states, so their weight in the filled states and at the Fermi level can be too high.", "These states are calculated without spin–orbit coupling, which would split Ba 5p.", "The remaining notes are on the crystal's structure and ground state.", "r²SCAN+U can choose the wrong magnetic order, or give one to a crystal that really has none."], "caution": "The crystal's structure or ground state is in some doubt; see the notes after the results.", "structure": {"cell": {"a": 7.846, "b": 7.672, "c": 7.717, "beta": 90.47}, "sites": [["Ba", "4i", 0.2474, 0, 0.4954], ["Y", "4i", 0.2333, 0, 0.9933], ["Mn", "8j", 0.0011, 0.251, 0.2418], ["O", "4g", 0, 0.1974, 0], ["O", "4h", 0, 0.2677, 0.5], ["O", "4i", 0.0282, 0, 0.7436], ["O", "4i", 0.4712, 0, 0.8049], ["O", "8j", 0.2482, 0.2758, 0.7849]], "relaxed_in": "r²SCAN+U (U = 1.7 eV on Mn)", "starting_structure": "a calculated one from the Materials Project"}, "values": {"filled_shells": {"Ba 5p": {"electrons_per_atom": 5.9, "centre_eV": -11.16, "lower_mark_eV": -11.5, "upper_mark_eV": -8.9}, "Y 4d": {"electrons_per_atom": 1.1, "centre_eV": -3.81, "lower_mark_eV": -6.2, "upper_mark_eV": -1.9}, "Mn 3d": {"electrons_per_atom": 4.9, "centre_eV": -4.44, "lower_mark_eV": -6.3, "upper_mark_eV": -1.5}, "O 2p": {"electrons_per_atom": 5.1, "centre_eV": -3.44, "lower_mark_eV": -6.0, "upper_mark_eV": -1.6}}, "states_at_the_fermi_level_per_eV_per_atom": 0.12, "mean_states_per_eV_per_atom_in_ranges_from_the_fermi_level": {"−1.5 to 0 eV": 0.18, "−0.3 to 0 eV": 0.13, "0 to 0.3 eV": 0.11, "0 to 1.5 eV": 0.1}, "shares_at_the_fermi_level_percent": {"Mn 3d": 52, "O 2p": 38, "Y 4d": 1, "the rest": 8}, "states_at_the_fermi_level_per_eV_per_atom_of_its_element": {"Ba 5d": 0.004, "Y 4d": 0.011, "Mn 3d": 0.33, "O 2p": 0.08}}, "ground_state": {"method": "r²SCAN+U", "program": "our DFT code", "energy_above_hull_meV_per_atom": 60, "magnetic_order": "ferromagnetic"}, "notes_on_the_results": {"notes": ["Within 1.5 eV of the Fermi level the density of states, per eV and atom and averaged over about 0.1 eV, is highest (0.94) at the lower end of that range. Within 1.5 eV of the Fermi level it is lowest (0.023) at −1.05 eV.", "The remaining notes are on the crystal's structure and ground state.", "The electrons with a U may settle in several states, and this is the lowest that a search found in this cell.", "The crystal comes out as a metal with its U, which suits insulators: a U favours moments, and an order of charges or orbitals that would open a gap can be missed."]}, "run_times": {"this_property": ["Our DFT code, r²SCAN+U single point with density of states, 2 runs (20 atoms, 245 k-points, 1,296-point k-mesh for the density of states, spin-polarised): 2.0 to 2.1 min each on 16 vCPUs (AMD EPYC).", "Of these, the runs added for the analysis of the shells (methods run: r²SCAN+U) used 32 vCPU-minutes.", "Of these, the runs added for the analysis of the Fermi level (methods run: r²SCAN+U) used 34 vCPU-minutes.", "A calculation may also rest on runs that weren't added for it."]}}